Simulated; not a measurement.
{"formula": "LiCu3TiS4", "space_group": "P-43m", "property": "relaxed structure and ground state", "method": {"name": "MS2", "program": "VASP 6.6.1", "in_general": "The crystal is relaxed with density functional theory in VASP, a plane-wave PAW code, using MS2, a meta-GGA functional, with spin. DFT starts from a learned potential's guess (PET-MAD or PET-OMat) where that lies near the starting structure, and from the starting structure too where the guess goes far. A few collinear magnetic orders are tried wherever a moment survives, and the relaxation keeps the starting symmetry unless such an order lowers it. All this is at 0 K, for perfectly ordered crystals, without zero-point energy, spin–orbit coupling, a Hubbard U or long-range dispersion forces. VASP gives the energies, forces and stresses, and our own optimiser moves the atoms and the cell, with the stress corrected for the finite cutoff. In our tests, runs on one structure settled in states up to 0.17 eV per atom apart, and volumes were up to 8% too small."}, "values": {"volume_Å3_per_atom": 18.04, "density_g_per_cm3": 3.82, "formation_energy_eV_per_atom": -0.83, "band_gap_eV": 1.74, "least_direct_gap_eV": 2.05, "magnetic_order": "none"}, "structure": {"cell": {"a": 5.456}, "sites": [["Li", "1a", 0, 0, 0], ["Cu", "3c", 0, 0.5, 0.5], ["Ti", "1b", 0.5, 0.5, 0.5], ["S", "4e", 0.2586, 0.2586, 0.2586]], "relaxed_in": "MS2", "starting_structure": "a calculated one, made by putting other elements into a structure from the Materials Project or the Crystallography Open Database and relaxing it with the learned potential PET-OMat", "before_relaxation": {"space_group": "P-43m", "cell": {"a": 5.496}, "sites": [["Li", "1a", 0, 0, 0], ["Cu", "3c", 0, 0.5, 0.5], ["Ti", "1b", 0.5, 0.5, 0.5], ["S", "4e", 0.2599, 0.2599, 0.2599]]}}, "notes_on_the_results": {"notes": ["Relaxed LiCu₃TiS₄: space group P-43m, 9 atoms in the primitive cell, 18.04 Å³ per atom, 3.82 g/cm³", "Neighbours: Li has 4 S at 2.44 Å [LiS₄ tetrahedron]. Cu has 4 S at 2.34 Å and 2 Ti at 2.73 Å [CuS₄ tetrahedron]. Ti has 4 S at 2.28 Å and 6 Cu at 2.73 Å [TiS₄ tetrahedron]. S has 1 Ti at 2.28 Å, 3 Cu at 2.34 Å and 1 Li at 2.44 Å. The shortest Li–Cu distance is 3.86 Å and Cu–Cu 3.86 Å.", "Formation energy: −0.830 eV per atom, from bcc Li (space group Im-3m), fcc Cu (space group Fm-3m), hcp Ti (space group P6_3/mmc) and orthorhombic S₈ (space group Fddd).", "Magnetism: no moments survive from a start with parallel spins.", "Band gap (MS2): 1.74 eV, indirect, from R to X. The least direct gap is 2.05 eV, at a point near k = (0.13, 0.13, 0). Here k is in the reciprocal axes of the conventional cell."]}, "run_times": {"this_calculation": ["The learned potential PET-MAD, first guess at the structure, which DFT may not use (9 atoms): 12 s on 4 vCPUs (AMD EPYC).", "VASP, MS2 single point, 2 runs (9 atoms): 2.3 min (32 k-points, spin-polarised, light settings) and 3.0 min (128 k-points) on 4 vCPUs (AMD EPYC).", "The learned potential PET-OMat, finite-difference Hessian to precondition DFT's relaxation (9 atoms): 12 s on 4 vCPUs (AMD EPYC).", "VASP, MS2 relaxation (9 atoms, 32 k-points, 3 steps): 2.3 min on 16 vCPUs (Intel Xeon).", "VASP, MS2 single point with band energies (9 atoms, 54 k-points, bands at 72 k-points): 8.9 min on 4 vCPUs (AMD EPYC).", "Together these used 96 vCPU-minutes."]}}